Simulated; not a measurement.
{"formula": "Rb3MgNi2F9", "space_group": "P-3m1", "property": "altermagnetism and spin splitting", "method": {"name": "r²SCAN+U (U = 2.4 eV on Ni)", "program": "dft", "known_error": "Its classing of a given order agreed with a second analysis for all 137 antiferromagnets in our tests, so it is as sure as the calculated order and structure."}, "notes": ["The remaining notes are on the crystal's structure and ground state.", "In our tests on five chlorides and bromides, the gap in r²SCAN with a U was up to 1.5 eV too narrow. We have tested no fluoride, whose gap may be several eV too narrow.", "r²SCAN+U can choose the wrong magnetic order, or give one to a crystal that really has none."], "values": {"is_altermagnet": false, "largest_spin_moment_within_a_sphere_μB": 1.76}, "structure": {"cell": {"a": 5.756, "c": 7.051}, "sites": [["Rb", "1a", 0, 0, 0], ["Rb", "2d", "1/3", "2/3", 0.3307], ["Mg", "1b", 0, 0, 0.5], ["Ni", "2d", "1/3", "2/3", 0.8305], ["F", "3e", 0.5, 0, 0], ["F", "6i", 0.1658, 0.8342, 0.665]], "relaxed_in": "r²SCAN+U (U = 2.4 eV on Ni)", "starting_structure": "a calculated one from the Alexandria database"}, "ground_state": {"method": "r²SCAN+U", "program": "dft", "energy_above_hull_meV_per_atom": 1, "magnetic_order": "antiferromagnetic"}, "notes_on_the_results": {"notes": ["In the calculated order, spins are opposed in all of the Ni–Ni pairs at 4.09 Å and in all at 5.72 Å. The real crystal's pattern can be another.", "It isn't an altermagnet, since an inversion takes one spin's atoms to the other's, which makes the two spins' bands the same at every k-point. None of the orders that were searched is one."]}}